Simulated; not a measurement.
{"formula": "Si2SeS3", "space_group": "Cm", "property": "point defect", "of": {"defect": "F on S's site", "site": ["S", "2a", 0.1181, 0, 0.9115]}, "method": {"name": "HSE06 supercell at one k-point, with the atoms held where r²SCAN+rVV10 left them after a search in PBEsol, and corrected for its size", "program": "VASP 6.6.1, with our DFT code for the band gap and the permittivities, and pydefect 0.10.1 for the correction", "known_error": "Twenty donors' levels were 0.13 eV from measured ones on average, but the eight deeper than 0.1 eV were 0.3 off and the worst 1.2."}, "notes": ["Charges from +1 to −1 were calculated, in a supercell of 48 atoms whose images lie 11.2 Å apart. There, at one mean-value k-point, away from Γ, VASP relaxed 13 defect structures with PBEsol, and then, with r²SCAN+rVV10, the best at each charge that the defect held. A relaxation stops, often at its first step in the second functional, once it is predicted to gain under 4 meV more in the first or 8 meV in the second, and that gain is counted. One that runs out of steps may have up to 50 meV left. The size correction (after Kumagai and Oba) uses a static permittivity of 3.7 to 8.0 by axis. Of three sites it is on the one that is lowest at a charge of +1, by 0.03 and 0.09 eV in PBEsol. Its other charges were started only there, and on another site its levels may differ.", "Only the nearest neighbours are listed, so longer bonds may be left out.", "The remaining notes are on the crystal's structure and ground state.", "The gap in r²SCAN+rVV10 is typically 20 to 30% too narrow, by our tests."], "caution": "Some of these results are doubtful; see the notes after them.", "structure": {"cell": {"a": 11.173, "b": 5.597, "c": 5.618, "beta": 119.97}, "sites": [["Si", "4b", 0, 0.2472, 0], ["Se", "2a", 0.3722, 0, 0.6461], ["S", "2a", 0.1181, 0, 0.9115], ["S", "2a", 0.6164, 0, 0.3186], ["S", "2a", 0.8865, 0, 0.1012]], "relaxed_in": "r²SCAN+rVV10", "starting_structure": "a calculated one from the Open Quantum Materials Database"}, "values": {"host_band_gap_eV": 3.49, "stable_charges": [1, 0, -1], "transition_levels": [{"charges": "+1/0", "above_valence_band_eV": 1.41, "below_conduction_band_eV": 2.08}, {"charges": "0/-1", "above_valence_band_eV": 2.39, "below_conduction_band_eV": 1.1}]}, "ground_state": {"method": "r²SCAN+rVV10", "program": "our DFT code", "energy_above_hull_meV_per_atom": 13, "magnetic_order": "none"}, "notes_on_the_results": {"notes": ["VASP then ran HSE06 on three of the defect's structures and on the perfect cell, with the atoms held. Those are the states that were stable in r²SCAN or might become so, and the hybrid hasn't tested any other charge. The valence-band top is the perfect cell's highest level, moved by r²SCAN's step from its k-point to the true top, and the gap of 3.5 eV is HSE06's by our DFT code.", "As the Fermi level rises through the gap, the defect's charge goes from +1 to 0, then −1. (+1/0) lies 1.41 eV above the valence-band top and 2.08 eV below the conduction-band bottom. (0/−1) lies 2.39 eV above the valence-band top and 1.10 eV below the conduction-band bottom.", "Counting from the valence-band top, the study from r²SCAN+rVV10's energies, in the same gap, has (+1/0) at 1.33 eV; (0/−1) at 2.37 eV.", "At a charge of +1, it has 2 Si at 1.82 to 1.86 Å, where S had 2 Si at 2.14 Å, and lies 0.8 Å off the site. At a charge of 0, with one unpaired electron and 52% of the atoms' spin on one Si, it has 1 Si at 1.63 Å, where S had 2 Si at 2.14 Å (of which 1 Si is now 2.77 Å away), and lies 0.8 Å off the site. At a charge of −1, it has 1 Si at 1.62 Å, where S had 2 Si at 2.14 Å (of which 1 Si is now 2.91 Å away), and lies 1.2 Å off the site, and one Si atom has moved 1.1 Å off its site.", "At a charge of 0 at least one starting structure didn't settle, or rearranged the whole cell, and is left out.", "HSE06 often makes so wide a gap too narrow, by a few tenths of an eV or, in the widest, by over 2 eV, so levels may lie further from one edge or both than is given, and one just inside the true gap may be missed."]}, "run_times": {"this_property": ["Our DFT code, r²SCAN single point, 2 runs (6 atoms): 8 s (4×4×4 k-mesh) and 14 s (245 k-points) on 4 vCPUs (AMD EPYC).", "Our DFT code, r²SCAN single point with band energies, 4 runs (6 atoms): from 8 s (4×4×4 k-mesh, bands at 10 k-points) to 18 s (4×4×4 k-mesh, bands at 132 k-points) on 4 vCPUs (AMD EPYC), summing to 46 s.", "Our DFT code, HSE06 single point with band energies (6 atoms, 4×4×4 k-mesh, bands at 2 k-points): 34 s on 16 vCPUs (AMD EPYC).", "Our DFT code, r²SCAN DFPT Γ-point phonons, permittivity and Born charges with their ground state (6 atoms, 4×4×4 k-mesh, further k-points of its own for the field's response): 16 s on 16 vCPUs (AMD EPYC).", "pydefect, finite-size charge corrections, 14 runs: 2 to 3 s each on 4 vCPUs, summing to 30 s.", "Its runs, timed or not, include those on the perfect crystal, and the semilocal search for the defect's structures."]}}